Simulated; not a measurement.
{"formula": "BiFeSbO6", "space_group": "P-3", "property": "altermagnetism and spin splitting", "method": {"name": "r²SCAN+U (U = 2.5 eV on Fe)", "program": "dft", "known_error": "Its classing of a given order agreed with a second analysis for all 137 antiferromagnets in our tests, so it is as sure as the calculated order and structure."}, "notes": ["These values belong to the calculated collinear order, which may well not be the real one, and another order would have others.", "The values leave out spin–orbit coupling.", "The remaining notes are on the crystal's structure and ground state.", "In our tests on oxides, the gap in r²SCAN with a U missed measured ones by 0.5 eV on average, and was about as often too wide as too narrow.", "r²SCAN+U can choose the wrong magnetic order, or give one to a crystal that really has none."], "structure": {"cell": {"a": 5.235, "c": 9.468}, "sites": [["Bi", "1a", 0, 0, 0], ["Bi", "1b", 0, 0, 0.5], ["Fe", "2d", "1/3", "2/3", 0.2473], ["Sb", "2d", "1/3", "2/3", 0.7577], ["O", "6g", 0.0029, 0.3696, 0.6465], ["O", "6g", 0.0058, 0.6591, 0.8735]], "relaxed_in": "r²SCAN+U (U = 2.5 eV on Fe)", "starting_structure": "a calculated one from the Alexandria database"}, "values": {"is_altermagnet": false, "largest_spin_moment_within_a_sphere_μB": 3.93}, "ground_state": {"method": "r²SCAN+U", "program": "dft", "energy_above_hull_meV_per_atom": 55, "magnetic_order": "antiferromagnetic"}, "notes_on_the_results": {"notes": ["In the calculated order, spins are parallel out to 5.23 Å, and opposed in all of the Fe–Fe pairs at 5.57 Å and in all at 5.66 Å. The real crystal's pattern can be another.", "It isn't an altermagnet, since an inversion takes one spin's atoms to the other's, which makes the two spins' bands the same at every k-point. None of the orders that were searched is one.", "The remaining notes are on the crystal's structure and ground state.", "The crystal's relaxation began in space group P-31c with 18 atoms in the primitive cell, and didn't keep that symmetry.", "Against the structure on which the magnetic orders were first compared, the lowest one's relaxation shifts atoms by up to 0.13 Å."]}}